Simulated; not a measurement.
{"material": "amorphous Si₇₀Ba₃₀ oxide", "family": "silicate glasses and oxynitrides", "design": {"base": "Si", "second": "Ba", "second_percent": 30, "third": null, "third_percent": 0, "fourth": null, "fourth_percent": 0, "nitrogen": 0}, "nominal_atomic_percent": {"Ba": 11.11, "O": 62.96, "Si": 25.93}, "method": "One cell of this glass, which learned potentials quenched from the melt and DFT then relaxed. One cell's values scatter about the glass's. Springs kept the hot anions from pairing. So fast a quench leaves more disorder than a real glass has, and the composition may really crystallise or unmix. VASP then calculated the cells in r²SCAN+rVV10 at one k-point, without spin. A cell counts as relaxed if no force is over 0.15 eV/Å. A learned potential proposes how the ions follow a strain or a field, and directions in which it slides are pinned. That can leave one cell's modulus a fifth too high. The moduli are Voigt's averages, an upper bound. Neighbours are counted within 1.32 times the cation's usual distance to its three nearest anions, and their means are over the cations. The mean bond length averages each kind of bond's median. The formation energy is from the elements' crystals and molecules, whose runs had their own cutoff and k-meshes, with no correction. The electrons' responses are plain r²SCAN's. The spectrum is of independent electrons on a finer mesh, with the empty bands raised by HSE06's shift. Tauc's line is fitted where α is 30,000 to 200,000 per cm, and no gap is given where it ends well below the cells' lowest transitions. The index is at 633 nm, from ε∞ in a finite field, with that spectrum's dispersion.", "check_against_measurements": {"summary": "Against measurements on dense films and bulk glasses of oxides and oxynitrides, this method's mean error, and its root-mean-square error in a change, were: density 1% low and 5% (45 cases); Young's modulus 18% low and 21% (29 cases); index 1% high and 3% (34 cases); dielectric constant κ 3% low and 37% (76 cases); Tauc gap 13% low and 23% (31 cases, and 1 with no value). Over amorphous materials of all sorts, they were 1% high and 2% for 50 bond lengths, and 1% high and 13% for 53 coordination numbers. No formation energy or thermal conductivity was compared.", "properties": {"density": {"bar": "met", "least_change_taken_as_resolved": "12%"}, "Young's modulus": {"bar": "missed, with an error in a change of 21% (23% among films), against a bar of 11% and 64% for predicting no change", "least_change_taken_as_resolved": "26%"}, "refractive index": {"bar": "missed, with an error in a change of 4.1% among films, against a bar of 3.5% and 19% for predicting no change", "least_change_taken_as_resolved": "7%"}, "dielectric constant κ": {"bar": "missed, with an error in a change of 37% (45% among films), against a bar of 15% and 90% for predicting no change", "least_change_taken_as_resolved": "57%"}, "Tauc gap": {"bar": "missed, with an error in a change of 23%, against a bar of 9% and 39% for predicting no change", "least_change_taken_as_resolved": "26%"}, "mean bond length": {"bar": "missed, with an error in a change of 2.7% among films, against a bar of 2% and 22% for predicting no change", "least_change_taken_as_resolved": "4%"}, "mean coordination number": {"bar": "missed, with an error in a change of 13% (15% among films), against a bar of 10% and 69% for predicting no change", "least_change_taken_as_resolved": "17%"}}}, "atoms_in_the_cell": {"Ba": 11, "O": 63, "Si": 26}, "density_g_per_cm3": 3.449, "youngs_modulus_gpa": 40.926, "mean_coordination": 4.973, "mean_bond_length_angstrom": 2.152, "formation_energy_ev_per_atom": -3.11, "static_dielectric_constant": 8.025, "refractive_index": 1.595, "tauc_gap_ev": 6.275, "bulk_modulus_gpa": 35.374, "shear_modulus_gpa": 15.654, "electronic_dielectric_constant": 2.507, "hse06_gap_between_levels_at_gamma_ev": 5.588, "failures": [], "structure_from_the_learned_potential": {"cubic_cell_side_angstrom": 11.646, "positions_angstrom": {"Ba": [[0.437, 3.286, 11.236], [9.363, 0.756, 4.206], [5.513, 0.387, 4.377], [11.373, 4.484, 7.184], [7.032, 7.736, 2.516], [7.215, 3.453, 6.654], [3.86, 8.695, 5.527], [10.506, 8.858, 8.178], [1.065, 10.031, 2.826], [3.011, 6.414, 1.474], [6.81, 3.351, 11.308]], "O": [[2.971, 3.801, 1.371], [9.406, 8.734, 1.318], [0.36, 0.26, 6.851], [5.067, 5.373, 8.73], [0.913, 10.031, 10.756], [3.337, 2.103, 3.47], [11.547, 2.35, 8.56], [3.498, 6.698, 10.352], [3.758, 4.647, 3.782], [7.972, 7.366, 11.335], [4.716, 2.791, 6.15], [10.404, 10.978, 2.338], [2.063, 2.754, 5.817], [4.827, 8.379, 1.281], [1.104, 7.401, 9.37], [7.378, 2.37, 3.825], [0.164, 5.193, 4.376], [1.44, 9.749, 5.61], [6.667, 2.335, 8.958], [5.917, 7.569, 9.739], [8.047, 11.11, 1.136], [0.306, 0.846, 11.568], [10.76, 7.248, 5.805], [7.801, 4.479, 2.147], [7.353, 0.871, 6.14], [11.27, 5.269, 9.545], [9.537, 6.488, 3.942], [6.042, 9.741, 5.934], [8.684, 10.282, 6.466], [1.755, 0.46, 4.665], [3.102, 2.053, 8.181], [4.756, 5.84, 6.099], [11.074, 11.411, 9.169], [2.983, 11.377, 7.007], [0.482, 7.621, 3.351], [9.317, 3.74, 0.113], [5.444, 3.257, 2.308], [5.51, 10.968, 1.295], [8.841, 5.521, 6.493], [9.61, 6.152, 1.253], [8.305, 8.546, 8.98], [10.444, 3.943, 2.46], [5.036, 0.224, 8.594], [8.024, 7.92, 5.554], [3.723, 10.122, 3.023], [10.091, 10.543, 11.313], [10.309, 3.088, 5.04], [7.603, 11.47, 8.636], [6.465, 0.599, 10.871], [3.125, 10.228, 0.407], [9.615, 0.936, 7.336], [0.776, 2.719, 3.528], [2.72, 0.023, 9.745], [10.62, 7.546, 10.821], [6.349, 4.811, 4.271], [3.246, 7.107, 7.809], [5.517, 5.461, 11.44], [7.711, 10.061, 3.961], [6.804, 9.658, 10.959], [2.932, 4.499, 7.41], [4.866, 6.995, 3.796], [3.069, 9.155, 9.531], [0.981, 6.005, 0.073]], "Si": [[7.552, 9.512, 5.46], [9.472, 7.445, 0.303], [1.604, 11.238, 6.088], [3.472, 0.497, 8.388], [3.824, 3.443, 2.628], [11.441, 11.259, 10.77], [6.433, 0.791, 9.215], [4.026, 5.676, 7.533], [3.323, 2.982, 6.856], [6.721, 10.969, 0.211], [5.091, 6.254, 10.164], [2.497, 10.287, 10.565], [9.52, 10.386, 1.173], [8.24, 0.059, 7.174], [2.695, 7.61, 9.287], [9.322, 4.557, 1.457], [7.295, 8.322, 10.147], [4.909, 5.573, 4.482], [9.137, 6.742, 5.554], [11.097, 0.945, 8.038], [1.971, 2.046, 4.365], [11.175, 3.745, 3.897], [6.805, 3.672, 3.162], [0.182, 6.453, 10.436], [11.186, 6.723, 4.22], [4.309, 9.852, 1.545]]}}, "structure_relaxed_by_dft": {"cubic_cell_side_angstrom": 11.608, "positions_angstrom": {"Ba": [[0.439, 3.281, 11.203], [9.354, 0.742, 4.204], [5.504, 0.364, 4.333], [11.369, 4.476, 7.161], [7.02, 7.676, 2.516], [7.238, 3.428, 6.601], [3.835, 8.667, 5.516], [10.489, 8.843, 8.147], [1.078, 10.003, 2.787], [2.985, 6.404, 1.487], [6.791, 3.355, 11.239]], "O": [[2.942, 3.796, 1.358], [9.351, 8.71, 1.322], [0.343, 0.28, 6.821], [5.045, 5.348, 8.739], [0.889, 9.986, 10.737], [3.325, 2.078, 3.442], [11.513, 2.362, 8.553], [3.469, 6.682, 10.337], [3.75, 4.621, 3.776], [7.936, 7.347, 11.273], [4.712, 2.785, 6.113], [10.379, 10.94, 2.345], [2.053, 2.733, 5.792], [4.844, 8.341, 1.256], [1.088, 7.379, 9.322], [7.369, 2.358, 3.804], [0.19, 5.169, 4.362], [1.386, 9.69, 5.616], [6.654, 2.33, 8.9], [5.869, 7.571, 9.705], [8.011, 11.106, 1.159], [0.302, 0.835, 11.568], [10.755, 7.225, 5.781], [7.774, 4.461, 2.113], [7.316, 0.848, 6.11], [11.189, 5.264, 9.515], [9.524, 6.464, 3.92], [6.029, 9.711, 5.906], [8.676, 10.246, 6.44], [1.754, 0.432, 4.645], [3.102, 2.049, 8.155], [4.767, 5.807, 6.092], [11.035, 11.384, 9.147], [2.957, 11.325, 6.992], [0.517, 7.591, 3.321], [9.302, 3.707, 0.098], [5.425, 3.244, 2.288], [5.473, 10.95, 1.292], [8.848, 5.496, 6.483], [9.577, 6.134, 1.232], [8.266, 8.526, 8.918], [10.404, 3.938, 2.459], [5.017, 0.202, 8.581], [8.008, 7.887, 5.535], [3.728, 10.05, 3.036], [10.027, 10.519, 11.281], [10.272, 3.081, 5.044], [7.58, 11.418, 8.614], [6.445, 0.62, 10.84], [3.098, 10.17, 0.428], [9.569, 0.961, 7.324], [0.761, 2.685, 3.507], [2.698, 0.032, 9.732], [10.582, 7.558, 10.779], [6.343, 4.805, 4.24], [3.24, 7.083, 7.785], [5.497, 5.47, 11.45], [7.71, 10.02, 3.933], [6.794, 9.648, 10.923], [2.92, 4.486, 7.384], [4.837, 6.98, 3.79], [3.046, 9.136, 9.497], [0.963, 6.004, 0.073]], "Si": [[7.54, 9.475, 5.437], [9.428, 7.433, 0.291], [1.577, 11.187, 6.073], [3.454, 0.49, 8.37], [3.806, 3.427, 2.607], [11.387, 11.224, 10.751], [6.414, 0.788, 9.182], [4.027, 5.651, 7.522], [3.319, 2.971, 6.824], [6.694, 10.953, 0.22], [5.067, 6.251, 10.163], [2.474, 10.255, 10.546], [9.472, 10.359, 1.188], [8.213, 0.055, 7.152], [2.681, 7.588, 9.257], [9.297, 4.539, 1.437], [7.26, 8.314, 10.094], [4.898, 5.554, 4.472], [9.128, 6.716, 5.535], [11.055, 0.961, 8.018], [1.963, 2.02, 4.342], [11.139, 3.728, 3.889], [6.788, 3.656, 3.135], [0.16, 6.446, 10.396], [11.176, 6.702, 4.199], [4.304, 9.802, 1.546]]}}, "run_times": ["melt and quench on the learned potential PET-MAD-S 1.6 (with VASP's single points, to correct its pressure), 6 runs (100 to 102 atoms): 6,418 to 8,097 s each on 4 vCPUs (AMD EPYC).", "r²SCAN+rVV10 relaxation in VASP, 6 runs (100 to 102 atoms): 406 to 955 s each on 16 vCPUs (AMD EPYC, Intel Xeon).", "r²SCAN response to a field in VASP, 4 runs (100 atoms): 1,540 to 2,280 s each on 16 vCPUs (AMD EPYC).", "r²SCAN+rVV10 force constants in VASP, 4 runs (100 atoms): 793 to 1,012 s each on 16 vCPUs (AMD EPYC).", "r²SCAN+rVV10 elastic constants in VASP, 6 runs (100 to 102 atoms): 1,053 to 1,857 s each on 16 vCPUs (AMD EPYC).", "HSE06 levels in VASP, 4 runs (100 atoms): 206 to 255 s each on 16 vCPUs (AMD EPYC, Intel Xeon).", "r²SCAN optical spectrum in VASP, 4 runs (100 atoms): 782 to 1,418 s each on 16 vCPUs (AMD EPYC)."]}